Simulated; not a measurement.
{"series": "Reduction of Ru(VI) with only water's ligands, at a net charge of q, to Ru(IV), with a proton for each electron", "what_changes": "the net charge q, by protons", "about": "These values are gathered from the members' own records, and the series may have further members that aren't given here. A pair of members is compared in the methods that have both. The methods disagree on it if two put it in opposite orders, each by more than any stated margin, and it's otherwise too close to tell if one is within that margin. Signs are counted likewise. A percentage is null where the mean size is within the margin. Agreement between methods doesn't show that they're right.", "quantities": [{"quantity": "standard potential against the hydrogen electrode, in V, with 12 outer waters", "methods_and_checks": ["Single points in def2-TZVPD and SMD water, with any CCSD(T) in a local approximation (DLPNO) and near its basis limit, on B3LYP-D4's structures and vibrations of the lowest forms that a learned potential proposed, at 25 °C. Any CCSD(T) has ωB97M-V's outer waters. All methods share their arrangements, which scatter by about 6 kJ/mol a solute, so small differences between members may be chance. Against 76 potentials that were measured, or follow from measured constants, ωB97M-V's values with 12 outer waters were 0.20 V off on average (34% of their mean size), with a mean error of +0.12. The other methods' average misses were: PBE0-D3(BJ) 0.19, r²SCAN-D4 0.31, CCSD(T) 0.08 (on 12). Between like-charged cases that differ only in the ion or the ligand, the 104 changes were off by 35% of their measured mean size, and 96% of the 83 of 0.2 V or more had the right sign. Within one oxidation state, the 46 changes were off by 14% of their measured mean size, and 100% of the 35 of 0.2 V or more had the right sign. The check of ωB97M-V, whose marks were 0.3 V, 50% and 85%, was passed."], "members": [{"member": "q = +2", "note": "[RuO₂(H₂O)₄]²⁺ + 2 H⁺ + 2 e⁻ ⇌ [RuO(H₂O)₅]²⁺.", "ωB97M-V": 1.7, "PBE0-D3(BJ)": 1.45, "r²SCAN-D4": 1.03}, {"member": "q = +1", "note": "[RuO₂(OH)(H₂O)₂]⁺ + H₂O + 2 H⁺ + 2 e⁻ ⇌ [Ru(OH)₃(H₂O)₃]⁺. For a cluster of [RuO₂(OH)(H₂O)₂]⁺: Its closed shell is unstable: letting the spins polarise lowers PBE0's energy by 0.10 eV in a small basis, but the energies are the closed shell's. For a cluster of [RuO₂(OH)(H₂O)₂]⁺: Its closed shell is unstable: letting the spins polarise lowers PBE0's energy by 0.08 eV in a small basis, but the energies are the closed shell's. Its record lists a doubt.", "ωB97M-V": 1.51, "PBE0-D3(BJ)": 1.27, "r²SCAN-D4": 0.96}, {"member": "q = 0", "note": "[RuO(OH)₄] + H₂O + 2 H⁺ + 2 e⁻ ⇌ [Ru(OH)₄(H₂O)₂]. Its record lists a doubt.", "ωB97M-V": 1.45, "PBE0-D3(BJ)": 1.23, "r²SCAN-D4": 0.89}, {"member": "q = −1", "note": "[RuO₃(OH)(H₂O)]⁻ + H₂O + 2 H⁺ + 2 e⁻ ⇌ [Ru(OH)₅(H₂O)]⁻.", "ωB97M-V": 1.35, "PBE0-D3(BJ)": 1.06, "r²SCAN-D4": 0.76}], "agreement": {"margin": 0.05, "all methods": {"on_each_member's_sign": {"agree": 4, "disagree": 0}, "on_each_pair's_order": {"agree": 5, "disagree": 0, "too_close_to_tell": 1}}, "PBE0-D3(BJ) against ωB97M-V": {"on_each_member's_sign": {"agree": 4, "disagree": 0}, "on_each_pair's_order": {"agree": 5, "disagree": 0, "too_close_to_tell": 1}, "mean_difference": -0.25, "mean_absolute_difference_as_percent_of_the_mean_size": 16.6, "mean_absolute_difference_in_changes_between_members_as_percent_of_their_mean_size": 19.8}, "r²SCAN-D4 against ωB97M-V": {"on_each_member's_sign": {"agree": 4, "disagree": 0}, "on_each_pair's_order": {"agree": 6, "disagree": 0}, "mean_difference": -0.593, "mean_absolute_difference_as_percent_of_the_mean_size": 39.4, "mean_absolute_difference_in_changes_between_members_as_percent_of_their_mean_size": 35.1}}}, {"quantity": "standard potential against the hydrogen electrode, in V, with no outer waters", "methods_and_checks": ["Single points in def2-TZVPD and SMD water, with any CCSD(T) in a local approximation (DLPNO) and near its basis limit, on B3LYP-D4's structures and vibrations of the lowest forms that a learned potential proposed, at 25 °C. Each species' form was chosen by ωB97M-V, allowing for outer waters, and so needn't be its lowest without them, or in another method. Against 76 potentials that were measured, or follow from measured constants, ωB97M-V's values with no outer waters were 0.47 V off on average (83% of their mean size), with a mean error of +0.43. The other methods' average misses were: PBE0-D3(BJ) 0.36, r²SCAN-D4 0.27, LC-ωPBE-D3(BJ) 0.44, CCSD(T) 0.29 (on 12). Between like-charged cases that differ only in the ion or the ligand, the 104 changes were off by 29% of their measured mean size, and 99% of the 83 of 0.2 V or more had the right sign. Within one oxidation state, the 46 changes were off by 18% of their measured mean size, and 100% of the 35 of 0.2 V or more had the right sign. The check of ωB97M-V, whose marks were 0.3 V, 50% and 85%, was missed."], "members": [{"member": "q = +2", "note": "[RuO₂(H₂O)₄]²⁺ + 2 H⁺ + 2 e⁻ ⇌ [RuO(H₂O)₅]²⁺.", "ωB97M-V": 1.72, "PBE0-D3(BJ)": 1.51, "r²SCAN-D4": 1.1, "LC-ωPBE-D3(BJ)": 1.69}, {"member": "q = +1", "note": "[RuO₂(OH)(H₂O)₂]⁺ + H₂O + 2 H⁺ + 2 e⁻ ⇌ [Ru(OH)₃(H₂O)₃]⁺. For [RuO₂(OH)(H₂O)₂]⁺: Its closed shell is unstable: letting the spins polarise lowers PBE0's energy by 0.09 eV in a small basis, but the energies are the closed shell's. Its record lists a doubt.", "ωB97M-V": 1.45, "PBE0-D3(BJ)": 1.25, "r²SCAN-D4": 0.91, "LC-ωPBE-D3(BJ)": 1.48}, {"member": "q = 0", "note": "[RuO(OH)₄] + H₂O + 2 H⁺ + 2 e⁻ ⇌ [Ru(OH)₄(H₂O)₂]. Its record lists a doubt.", "ωB97M-V": 1.1, "PBE0-D3(BJ)": 0.88, "r²SCAN-D4": 0.54, "LC-ωPBE-D3(BJ)": 1.12}, {"member": "q = −1", "note": "[RuO₃(OH)(H₂O)]⁻ + H₂O + 2 H⁺ + 2 e⁻ ⇌ [Ru(OH)₅(H₂O)]⁻.", "ωB97M-V": 1.14, "PBE0-D3(BJ)": 0.87, "r²SCAN-D4": 0.54, "LC-ωPBE-D3(BJ)": 1.11}], "agreement": {"margin": 0.05, "all methods": {"on_each_member's_sign": {"agree": 4, "disagree": 0}, "on_each_pair's_order": {"agree": 5, "disagree": 0, "too_close_to_tell": 1}}, "PBE0-D3(BJ) against ωB97M-V": {"on_each_member's_sign": {"agree": 4, "disagree": 0}, "on_each_pair's_order": {"agree": 5, "disagree": 0, "too_close_to_tell": 1}, "mean_difference": -0.225, "mean_absolute_difference_as_percent_of_the_mean_size": 16.6, "mean_absolute_difference_in_changes_between_members_as_percent_of_their_mean_size": 10.1}, "r²SCAN-D4 against ωB97M-V": {"on_each_member's_sign": {"agree": 4, "disagree": 0}, "on_each_pair's_order": {"agree": 5, "disagree": 0, "too_close_to_tell": 1}, "mean_difference": -0.58, "mean_absolute_difference_as_percent_of_the_mean_size": 42.9, "mean_absolute_difference_in_changes_between_members_as_percent_of_their_mean_size": 12.9}, "LC-ωPBE-D3(BJ) against ωB97M-V": {"on_each_member's_sign": {"agree": 4, "disagree": 0}, "on_each_pair's_order": {"agree": 5, "disagree": 0, "too_close_to_tell": 1}, "mean_difference": -0.0025, "mean_absolute_difference_as_percent_of_the_mean_size": 2.0, "mean_absolute_difference_in_changes_between_members_as_percent_of_their_mean_size": 10.6}}}]}